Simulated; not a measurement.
{"formula": "K4IrO5", "space_group": "I4", "property": "Bader charges", "method": {"name": "r²SCAN, with Bader's analysis of the density", "program": "our DFT code", "known_error": "In our tests on over 100 crystals, our DFT code's and VASP's mean charges of an element differed by 0.01 e in the median, and by about 0.3 e at most, in perchlorates, where our DFT code's match a calculation with all the electrons."}, "notes": ["Sites are numbered by element in the order of the structure's list, and are given only where an element's atoms differ by 0.05 e or more.", "A Bader charge is not an oxidation state: in a salt it's usually smaller, and in an alloy it also counts how the atoms share the space.", "Our own script averages the atoms' charges, and gives any maximum of the density on a bond between two like atoms of a non-metal or metalloid to those atoms.", "The values leave out spin–orbit coupling.", "The remaining notes are on the crystal's structure and ground state.", "With spin–orbit coupling a gap in r²SCAN is usually too narrow, so it needn't be nearer the real one than the gap without.", "The magnetic orders were compared without spin–orbit coupling, which is strong on Ir, and can change which is lowest.", "r²SCAN can choose the wrong magnetic order, or give one to a crystal that really has none."], "caution": "The crystal's structure or ground state is in some doubt; see the notes after the results.", "values": {"mean_charges_e": {"K": 0.84, "Ir": 2.06, "O": -1.08}, "charges_of_unlike_sites_e": {"O1": -0.97, "O2": -1.11}, "mean_basin_volumes_Å3": {"K": 19.7, "Ir": 13.6, "O": 16.3}}, "structure": {"cell": {"a": 8.039, "c": 5.383}, "sites": [["K", "8c", 0.098, 0.2991, 0], ["Ir", "2a", 0, 0, 0.456], ["O", "2a", 0, 0, 0.1128], ["O", "8c", 0.0735, 0.225, 0.506]], "relaxed_in": "r²SCAN", "starting_structure": "a calculated one from the Alexandria database"}, "ground_state": {"method": "r²SCAN", "program": "our DFT code", "energy_above_hull_meV_per_atom": 22, "magnetic_order": "antiferromagnetic"}, "notes_on_the_results": {"notes": ["The remaining notes are on the crystal's structure and ground state.", "Without a U, the gap in r²SCAN of a compound with moments on an open d shell can be several times too narrow."]}, "run_times": {"this_property": ["Our DFT code, r²SCAN single point with Bader charges (20 atoms, 128 k-points, spin-polarised): 17 s on 16 vCPUs (Intel Xeon)."]}}